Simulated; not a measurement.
{"material": "A free film of polar orthorhombic (Pca2₁) ZrO2 with (101) faces, 8 layers of cations thick, at its crystal's own lattice, with 1 × (O replaced by N on the polarisation's positive face and H⁺ added on its negative one) in the cell", "series": ["A free film of polar orthorhombic (Pca2₁) ZrO2 with (101) faces, 8 layers of cations thick, at its crystal's own lattice. What changes is what cancels the polarisation's bound charge.", "A free film of a compound in the phase polar orthorhombic (Pca2₁) with (101) faces, 8 layers of cations thick, at its crystal's own lattice, with 1 × (O replaced by N on the polarisation's positive face and H⁺ added on its negative one) in the cell. What changes is the compound."], "method": "Plane-wave PAW DFT in VASP 6.6.1, with static nuclei and a 600 eV cutoff, on a neutral periodic film of Zr16O31HN with 14 Å of vacuum and a dipole correction. It was cut from the crystal's r²SCAN+rVV10 structure (indexed on a cell of 5.273, 5.062 and 5.085 Å at 90.0°, 90.0° and 90.0°), with a face of 5.062 × 7.325 Å at 90.0°. Energies are on a 2×1 k-mesh that is shifted off Γ. Levels are on a 2×2 one with Γ, which can miss a band's edge, and so are HSE06's energies, as differences from r²SCAN+rVV10's. One-shot HSE06 is HSE06's energy and levels on r²SCAN+rVV10's orbitals, without self-consistency. There is no vibrational energy, substrate or electrode. The learned potential PET-MAD, with an electrostatic term of ours, relaxed 838 arrangements of a face on 1 cut of the crystal, with the inside held, and then 47 whole films. It also relaxed 1 start made from the forms that like films take at another thickness or strain, in a smaller cell or in a like compound. With steps from PET-MAD, r²SCAN+rVV10 relaxed 6 structures, and this is the lowest that keeps the phase. The others ended +0.04, +0.20, +0.59, +0.66 and +0.81 eV from it. No larger cell was searched, and no other phase unless this film or a like one fell into it. Every atom was free, with no symmetry. The other functionals' values are single points on that structure and on its crystal's. By our own marks, a film keeps its phase if at most a twentieth of its middle layers' bonds break, as few are new, and as vectors they lie within 0.35 Å of the crystal's on average. A bond that moves by over 1.2 Å counts as broken.", "known_errors": ["We have no measured energy for this sort of ending.", "The crystals' ionisation energies in HSE06, one-shot or self-consistent, against 9 from photoemission on oxides and GaN: 7% off on average (our mark is 10%), and 3 are too large in size; the changes between them are 71% off (mark 50%), and 24 of 27 go the right way. This missed our marks.", "A search with twice the effort, from another seed, found a lower form, by over 0.02 J/m², in 3 of 34 films with an ending or moved ions that keep their phase. The largest gain was 0.09 J/m², or 8% of their mean surface energy.", "The records give the forms so found, but a film with no such start may have missed as much.", "With hydrogen on the faces, the levels depend on which of several nearly tied arrangements is lowest. In 33 of our first 94 watered films with several forms, those within 0.1 eV of each other differed by over 0.5 eV in the vacuum's step, and by up to 1.9 eV, or 30% of an ionisation energy.", "In PBEsol, Quantum ESPRESSO's energies for each area differ from VASP's by 1.1% on average, in 82 of our bare films.", "On average over the 319 of our bare ZrO2 films that had both, one-shot HSE06 differs from self-consistent HSE06 by 0.2% in the energy for each area, +0.05 eV (+0.6%) in the ionisation energy and +0.12 eV (+2.4%) in the gap."], "doubts": ["Some of these results are doubtful; see the notes after them."], "thickness_at_the_crystal's_density_nm": 1.46, "r²SCAN+rVV10_phase": "Of the 81 bonds that its middle has as cut, it has broken 0, and it has made 1 new. As vectors they lie 0.10 Å from the crystal's. The coordination there is 6.8. So it keeps its phase.", "energies": {"about": "The film's energy over that of its crystal and the gases, for the area of its two faces, so it's their mean. The cell takes up 1 NH3 and gives off 1 H2O, as free molecules at 0 K.", "surface_energy_J_per_m2": {"r²SCAN+rVV10": 2.15, "r²SCAN": 1.921, "PBEsol": 1.765, "LDA": 1.983, "one-shot HSE06": 1.777, "HSE06": 1.775, "spread_as_percent_of_the_main_value": 18}, "the_compound's_usual_phase": "monoclinic (P2₁/c)", "the_film's_energy_over_that_phase's_crystal_and_the_gases_meV_per_cation": {"r²SCAN+rVV10": 656.8, "r²SCAN": 605.7, "PBEsol": 562.9, "LDA": 613.7, "one-shot HSE06": 576.5, "HSE06": 576.1}, "its_own_crystal's_part_of_that_meV_per_cation": {"r²SCAN+rVV10": 34.8, "r²SCAN": 50.0, "PBEsol": 52.3, "LDA": 40.1, "one-shot HSE06": 62.4, "HSE06": 62.7}, "energy_of_the_change_from_the_bare_film_eV": {"for": "each pair of charges", "r²SCAN+rVV10": 0.032, "r²SCAN": 0.091, "PBEsol": -0.088, "LDA": -0.186, "one-shot HSE06": -0.015, "HSE06": -0.015, "methods_agree_on_the_sign": "no"}}, "r²SCAN+rVV10_stress": {"about": "The film's stress beyond its crystal's, as the mean of its two faces. It's positive where a face would shrink, and x is along the cell's first axis.", "surface_stress_N_per_m": {"xx": -2.43, "yy": 2.5, "xy": -0.12}}, "r²SCAN+rVV10_polarisation": {"the_crystal's_bound_charge_by_formal_charges": "0.91 e on each face of the cell (39 μC/cm²), positive on the bottom", "opposite_charge_of_the_moved_ions_e": 1, "cations'_mean_shift_against_the_anions_along_x_y_and_the_normal_A": {"in_the_crystal": [0.0, -0.201, -0.208], "in_the_film's_middle": [-0.005, -0.19, -0.213]}, "about_that_shift": "The film's is the crystal's, plus the mean change in each middle cation's offset from the centre of the 8 anions that are its nearest in the unstrained crystal.", "that_shift_in_the_middle_along_the_crystal's_as_percent_of_it": 99}, "levels_eV": {"the_top's_vacuum_over_the_bottom's": {"r²SCAN+rVV10": -0.44, "r²SCAN": -0.44, "PBEsol": -0.38, "LDA": -0.39, "HSE06": -0.54}, "about_the_edges": "Against the vacuum beside each face. The film's own edges are its last filled and first empty levels, wherever in the film they lie. The crystal's edges are those of the bulk, placed by the mean potential at the middle layers' cations, so they leave out surface states and confinement.", "the_film's_own_edges": {"r²SCAN+rVV10": {"top": {"ionisation_energy": 5.43, "electron_affinity": 2.03}, "bottom": {"ionisation_energy": 5.87, "electron_affinity": 2.47}, "gap": 3.4}, "one-shot HSE06": {"top": {"ionisation_energy": 6.17, "electron_affinity": 1.59}, "bottom": {"ionisation_energy": 6.61, "electron_affinity": 2.04}, "gap": 4.58}, "HSE06": {"top": {"ionisation_energy": 5.99, "electron_affinity": 1.62}, "bottom": {"ionisation_energy": 6.53, "electron_affinity": 2.17}, "gap": 4.36}}, "the_crystal's_edges": {"r²SCAN+rVV10": {"top": {"ionisation_energy": 6.03, "electron_affinity": 1.64}, "bottom": {"ionisation_energy": 6.47, "electron_affinity": 2.09}, "gap": 4.38}, "one-shot HSE06": {"top": {"ionisation_energy": 6.77, "electron_affinity": 1.17}, "bottom": {"ionisation_energy": 7.22, "electron_affinity": 1.61}, "gap": 5.6}, "HSE06": {"top": {"ionisation_energy": 6.64, "electron_affinity": 1.14}, "bottom": {"ionisation_energy": 7.19, "electron_affinity": 1.69}, "gap": 5.5}}, "change_in_the_crystal's_ionisation_energy_from_the_bare_film_as_the_faces'_mean": {"r²SCAN+rVV10": -0.54, "one-shot HSE06": -0.54, "HSE06": -0.57, "methods_agree_on_the_sign": "yes"}}, "r²SCAN+rVV10_structure": {"about": "Coordinations are Hoppe's effective ones, with their weighted bond lengths. An anion's charge is Bader's, with its hydrogens'. A face's anions are those down to 1.2 Å under its outer layer of cations.", "space_group_within_0.05_A": "P1", "its_cut_leaves_two_like_faces": false, "the_crystal": {"coordination": 6.8, "bond_A": 2.148, "bader_charge_e": 2.68, "anions": ["4 O on 3 cations at 2.12 Å, -1.33 e", "4 O on 4 cations at 2.19 Å, -1.35 e"]}, "layers_of_cations_from_the_top": {"coordination": [5.0, 6.4, 6.7, 6.7, 6.8, 6.8, 6.4, 5.2], "bond_A": [2.078, 2.139, 2.147, 2.147, 2.145, 2.152, 2.144, 2.084], "bader_charge_e": [2.61, 2.67, 2.68, 2.68, 2.68, 2.65, 2.61, 2.54]}, "spacings_between_them_A": [1.637, 1.926, 1.8, 1.859, 1.786, 1.999, 1.333], "their_changes_from_the_crystal's_percent": [-10.5, 5.3, -1.6, 1.6, -2.4, 9.2, -27.2], "each_face's_anions_and_any_foreign_ones_inside": {"top": ["1 O on 2 cations at 1.98 Å, -1.25 e", "3 O on 3 cations at 2.16 Å, -1.32 e", "1 OH on 2 cations at 2.25 Å, -0.72 e"], "bottom": ["1 O on 2 cations at 2.00 Å, -1.25 e", "3 O on 3 cations at 2.14 Å, -1.32 e"], "inside": ["1 N on 4 cations at 2.11 Å, -1.61 e"]}, "cell_A": [[5.062, 0.0, 0.0], [0.0, 7.325, 0.0], [0.0, 0.0, 28.0]], "fractional_positions": {"H": "0.0906 0.9740 0.7499", "O": "0.8994 0.9759 0.7478; 0.5668 0.4747 0.7184; 0.0626 0.6035 0.7110; 0.4653 0.9991 0.7094; 0.0595 0.2277 0.6784; 0.4582 0.7324 0.6493; 0.9245 0.8559 0.6472; 0.5254 0.2548 0.6446; 0.9314 0.4928 0.6124; 0.5391 0.9923 0.5847; 0.0670 0.1129 0.5815; 0.4656 0.5118 0.5790; 0.0679 0.7527 0.5464; 0.4601 0.2504 0.5189; 0.9299 0.3720 0.5161; 0.5361 0.7716 0.5142; 0.9331 0.0119 0.4795; 0.5375 0.5102 0.4544; 0.0641 0.6271 0.4504; 0.4613 0.0291 0.4490; 0.0654 0.2751 0.4145; 0.4591 0.7667 0.3891; 0.5436 0.2889 0.3840; 0.9345 0.8772 0.3837; 0.9871 0.5304 0.3360; 0.4825 0.5375 0.3223; 0.0431 0.1362 0.3202; 0.9957 0.8077 0.2716; 0.4139 0.2859 0.2556; 0.4711 0.7773 0.2530; 0.9055 0.4002 0.2501", "Zr": "0.7131 0.2203 0.7097; 0.7371 0.7460 0.7063; 0.2524 0.4836 0.6563; 0.2686 0.0041 0.6428; 0.7289 0.7331 0.5847; 0.7325 0.2691 0.5768; 0.2653 0.9943 0.5201; 0.2660 0.5255 0.5127; 0.7292 0.2528 0.4541; 0.7333 0.7859 0.4460; 0.2724 0.5078 0.3908; 0.2624 0.0436 0.3816; 0.7138 0.7767 0.3212; 0.7165 0.2983 0.3086; 0.2069 0.5522 0.2683; 0.2753 0.0235 0.2662", "N": "0.5228 0.0265 0.3214"}}, "notes_on_the_results": {"doubts": ["The bare film that its change counts from is only metastable, 0.24 J/m² over one that has left the phase, in r²SCAN+rVV10."]}, "run_times": ["a crystal's r²SCAN+rVV10 relaxation in VASP, with steps from PET-MAD, 2 runs (12 atoms): 274 to 1,361 s each on 16 vCPUs (AMD EPYC).", "a search of the faces with the learned potential PET-MAD, 5 runs (48 to 49 atoms): 233 to 697 s each on 16 vCPUs (AMD EPYC, Intel Xeon).", "a film's r²SCAN+rVV10 relaxation in VASP, with steps from PET-MAD, 15 runs (48 to 49 atoms): 327 to 2,246 s each on 16 vCPUs (AMD EPYC, Intel Xeon).", "relaxations with the learned potential PET-MAD, 6 runs (48 to 49 atoms): 31 to 98 s each on 8 vCPUs (AMD EPYC, Intel Xeon).", "a film's single points in VASP, in r²SCAN+rVV10, r²SCAN, PBEsol and the LDA, with Bader's charges by critic2, 2 runs (48 to 49 atoms): 724 to 730 s each on 16 vCPUs (AMD EPYC).", "a film's one-shot HSE06 single point in VASP, after one in r²SCAN+rVV10, 2 runs (48 to 49 atoms): 709 to 880 s each on 16 vCPUs (AMD EPYC, Intel Xeon).", "a film's HSE06 single point in VASP, after one in r²SCAN+rVV10, 2 runs (48 to 49 atoms): 4,817 to 7,361 s each on 32 vCPUs (AMD EPYC, Intel Xeon).", "a crystal's single points in VASP, in r²SCAN+rVV10, r²SCAN, PBEsol and the LDA, with Bader's charges by critic2 (12 atoms): 180 s on 8 vCPUs (AMD EPYC).", "a crystal's one-shot HSE06 single point in VASP, after one in r²SCAN+rVV10, 3 runs (12 atoms): 143 to 197 s each on 8 vCPUs (AMD EPYC, Intel Xeon).", "a crystal's HSE06 single point in VASP, after one in r²SCAN+rVV10, 3 runs (12 atoms): 1,148 to 1,358 s each on 32 vCPUs (AMD EPYC).", "a crystal's single points in VASP, in r²SCAN+rVV10, r²SCAN, PBEsol and the LDA, with Bader's charges by critic2, 2 runs (12 atoms): 179 to 240 s each on 16 vCPUs (AMD EPYC).", "a molecule's r²SCAN+rVV10 relaxation in VASP, and its single points in the other functionals, 2 runs (3 to 4 atoms): 344 to 457 s each on 16 vCPUs (AMD EPYC, Intel Xeon)."]}